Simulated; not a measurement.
{"formula": "ScTi4Fe5", "space_group": "P4/mmm", "property": "magnetic ground state among collinear orders", "method": {"name": "r²SCAN", "program": "dft", "known_error": "On metals of V to Ni other than oxides and halides in our tests, it told rightly whether a magnet has a net moment or is an antiferromagnet in 82 of 96, made strong magnets' net moments 14% too large on average, and gave moments to 13 of 22 that have no magnetic order. Its competing phases and elements may have used any of our builds. Put on one zero, their energies agreed within 0.13 meV per atom in nine of ten, but about one magnetic run in fifty ended in another state."}, "notes": ["r²SCAN puts the magnetic metals Cr, Fe and Co too low in energy beside many of their compounds, so one that has been made can seem unstable, most of all where that element is among its competing phases."], "values": {"magnetic_order": "none", "kind_of_order_is_decided_in_this_method": true, "net_moment_μB_per_formula_unit": 0.0}, "structure": {"cell": {"a": 2.961, "c": 14.916}, "sites": [["Sc", "1a", 0, 0, 0], ["Ti", "2g", 0, 0, 0.2033], ["Ti", "2g", 0, 0, 0.4013], ["Fe", "1d", 0.5, 0.5, 0.5], ["Fe", "2h", 0.5, 0.5, 0.1134], ["Fe", "2h", 0.5, 0.5, 0.3059]], "relaxed_in": "r²SCAN", "starting_structure": "a calculated one from the Alexandria database"}, "ground_state": {"method": "r²SCAN", "program": "dft", "energy_above_hull_meV_per_atom": 59}, "notes_on_the_results": {"notes": ["This is the lowest state found from 16 collinear starts. With the two compared states relaxed and with the full k-points, the best magnetic state is ferrimagnetic, with moments of up to 2.3 μB, and lies 32 meV per Fe higher."]}}